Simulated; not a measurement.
{"property": "adsorption energy", "adsorbate": "N2O", "adsorbate_name": "nitrous oxide", "adsorbate_formula": "N2O", "surface": "amorphous SiO₂ with 4.1 OH per nm²", "series": ["Adsorption of oxidants on amorphous SiO₂ with 4.1 OH per nm², changing the oxidant", "Adsorption of N2O on hydroxylated amorphous oxides, changing the oxide", "Adsorption of N2O on hydroxylated SiO₂, changing its form and face", "Adsorption of N2O on the metals, nitrides and oxides that meet in selective deposition, changing the surface", "Adsorption of N2O on amorphous SiO₂, changing how the surface is ended"], "definition": "The energy of the slab with one adsorbate, less those of the relaxed clean slab and the free adsorbate, so that a negative one means binding. It has no zero-point, thermal or spin–orbit term.", "method": "Plane-wave PAW DFT, with a dipole correction and Gaussian smearing of 0.01 eV, extrapolated to none. r²SCAN+rVV10 relaxed the slabs at a cutoff of 570 eV with the Γ point. rev-vdW-DF2, RPBE-D3, HSE06-D3 and ωB97M-V are self-consistent single points on those structures, at 510 eV (570 for ωB97M-V). D3 is the dftd3 library's, with zero damping for RPBE and Becke–Johnson damping for HSE06. The free adsorbate is in a box, at Γ. The DFT code's cutoffs are the middle of a smooth edge, and its single points have its search for lower electronic states. The slab's runs have no spin, and that with the adsorbate was tested for a magnetic state.", "slab": "The slab was cut from a glass that the learned potential PET-MAD-S 1.6 quenched from the melt, and that r²SCAN+rVV10 relaxed to zero stress. Its lower part is held, and the cut bonds there are capped with H or OH. That potential chose which silanols to condense, and annealed the top, and r²SCAN+rVV10 then chose among several forms. Its cell has 60 O, 29 Si and 12 H, and one adsorbate on one side, which is 0.69 per nm².", "search": "The learned potential PET-MAD with D3 proposed poses from 80 starts and 24 further moves. DFT took a few steps in 10 trials, and went on to relax 4. The search was for the whole molecule, and didn't look for its reactions, whose products may lie much lower. Starts were put in contact, so a barrier may lie between the gas and a structure here.", "known_errors": "Against 14 measured energies of small molecules on hydroxylated silica, r²SCAN+rVV10 failed our check. It missed them by 0.51 eV on average (95% of their mean), mostly binding too strongly, and changes between like cases by 0.30 eV (326%). The other methods' errors in the energies were 83% in rev-vdW-DF2, 78% in RPBE-D3, 101% in HSE06-D3 and 93% in ωB97M-V. All but one of those cases set a powder against the best site of a small patch of glass, which has deep hollows and strained Si. They leave out additions across a Si–O bond, by a rule made after the first results. On quartz, the one crystal, r²SCAN+rVV10's error was 5%. In 76 adsorptions of molecules on silicon and, less often, its oxide and nitride, mostly weak ones, the mean differences from our values corrected to CCSD(T) were 8% (0.05 eV) for r²SCAN+rVV10, 10% for rev-vdW-DF2, 12% for ωB97M-V, 15% for RPBE-D3 and 17% for HSE06-D3. In 70 random cases, two searches that were at least as thorough as this one differed by over 0.05 eV in five (by up to 1.2 eV, or about 50%), and in a sixth only one of them found a minimum with the molecule whole. So a lower structure is missed in a few per cent or more. In 25 cases, 1.3 to 2 times the area moved the energy by 0.02 eV on average (1%), and 0.19 at most. In 27 cases on nine crystalline faces, a slab half as thick again moved it by 0.01 eV on average (1%) and 0.08 at most, but on rutile TiO₂(110) the thickness moved it by up to 0.3 eV (12%). ", "notes": ["This is one patch of 1.5 nm² of one glass, whose sites differ from each other and from other patches'. It has strained small rings, and hollows about 5 Å deep.", "The energies here count from a higher, metastable form."], "adsorption_energy_eV": {"r²SCAN+rVV10": -0.39, "rev-vdW-DF2": -0.35, "RPBE-D3": -0.34, "HSE06-D3": -0.38, "ωB97M-V": -0.37}, "agreement": "The 5 functionals agree on the sign. They span 0.05 eV, or 13% of r²SCAN+rVV10's value.", "in_r²SCAN+rVV10": {"geometry": {"about": "A bond here is a distance within 0.4 Å of the sum of two covalent radii, or 0.3 Å with H.", "binding": "No atom of it is within bonding distance of the surface. It accepts 1 hydrogen bond.", "hydrogen_bonds_ang": [{"surface O–H···N": 1.98}], "height_of_its_lowest_O_over_the_outermost_O_ang": -0.67, "its_most_changed_bonds_free_and_adsorbed_ang": {"N–O": [[1.179, 1.172]], "N–N": [[1.126, 1.125]]}, "largest_move_in_the_slab_but_for_H_ang": {"O": 0.03}, "shortest_distance_to_its_periodic_images_ang": 10.03}, "parts_of_the_energy_eV": {"straining_the_slab": 0.01, "straining_the_adsorbate": 0.0, "joining_the_two_in_those_shapes": -0.4}, "rVV10's_term_within_the_whole_eV": -0.15, "bader_charges_e": {"net_on_the_adsorbate's_atoms": 0.01, "at_its_closest_bonds_before_and_after": {"surface H (which had bonds to 1 O)": [0.62, 0.65], "adsorbate N (which had bonds to 1 N)": [0.19, 0.13]}}, "dipole_of_the_free_adsorbate_debye": 0.12, "shift_of_the_vacuum_level_on_adsorption_eV": 0.0, "vibrations": {"about": "Harmonic and unscaled. The slab is fixed. Modes against the surface are rough, and those under 100 cm⁻¹ aren't listed.", "free_per_cm": [2343, 1338, 617, 616], "adsorbed_per_cm": [2371, 1369, 614, 611], "change_of_zero_point_energy_on_adsorption_eV": 0.02}, "other_relaxed_structures": [{"binding": "No atom of it is within bonding distance of the surface, and it has no ordinary hydrogen bond.", "energy_from_the_same_zero_eV": -0.33}], "structure": {"about": "In Å, from the slab's nearest atom, with z along the outward normal.", "cell_ang": [[12.048, 0.0, 0.0], [-0.184, 12.041, 0.0], [0.0, 0.0, 28.0]], "adsorbate": ["N 1.49 -1.28 -0.26", "N 1.99 -2.28 -0.31", "O 2.53 -3.32 -0.35"], "nearest_atoms_of_the_slab": ["H 0.00 0.00 0.00", "O -0.72 0.64 -0.02", "O -0.56 -3.75 -0.11", "O 3.19 -5.12 -2.62", "O 1.93 -0.12 -3.23", "O 2.18 -2.77 -3.63", "H -0.65 -4.34 0.64", "Si 2.25 -4.41 -3.72", "O 4.99 -6.05 -0.93", "Si 3.79 -6.46 -1.91", "O -1.08 -2.86 -2.46", "O -0.10 1.45 -2.51"]}}, "orbital_levels_from_the_vacuum_eV": {"about": "A thin slab's edges differ from a thick crystal's, and may be those of either face. An empty level within 1.2 eV of the vacuum is left out.", "r²SCAN+rVV10": {"clean_slab_over_the_whole_zone": {"highest_filled": -8.15, "lowest_empty": -1.94}, "free_adsorbate": {"highest_filled": -8.64, "lowest_empty": -1.22}, "with_the_adsorbate_on_the_mesh": {"highest_filled": -8.17, "lowest_empty": -1.95, "shares_of_those_on_the_adsorbate": [0.0, 0.25]}}, "HSE06": {"clean_slab_over_the_whole_zone": {"highest_filled": -9.09, "lowest_empty": -1.75}, "free_adsorbate": {"highest_filled": -9.42}, "with_the_adsorbate_on_the_mesh": {"highest_filled": -9.1, "lowest_empty": -1.7, "shares_of_those_on_the_adsorbate": [0.0, 0.04]}}}, "runs_below": "They are those on the slab with its adsorbate, and any that ran out of memory. The references' had like inputs, and are left out with their warnings. The first steps were stopped after six on purpose, which the DFT code can call a failure.", "run_times": ["search for poses with the learned potential PET-MAD-S 1.6.0 and D3 (104 atoms): 1,018 s on 16 vCPUs (AMD EPYC).", "r²SCAN+rVV10 first steps from several poses in the DFT code, 3 runs (104 atoms): 178 to 368 s each on 8 vCPUs (AMD EPYC, Intel Xeon).", "r²SCAN+rVV10 relaxation, 4 runs (104 atoms): 54 to 307 s each on 8 vCPUs (AMD EPYC, Intel Xeon).", "r²SCAN+rVV10 forces at displaced structures, for vibrations, in the DFT code (104 atoms): 577 s on 8 vCPUs (AMD EPYC).", "r²SCAN+rVV10 single point, 2 runs (104 atoms): 104 to 145 s each on 8 vCPUs (AMD EPYC).", "rev-vdW-DF2 and RPBE single points (104 atoms): 30 s on 8 vCPUs (AMD EPYC).", "HSE06 single point (104 atoms): 13 s on one H200.", "ωB97M-V single point (104 atoms): 17 s on one H200."]}